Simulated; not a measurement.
{"formula": "GeSb4S7", "space_group": "P2_1/m", "property": "point defect", "of": {"defect": "N on S's site", "site": ["S", "2e", 0.261, 0.25, 0.4617]}, "method": {"name": "HSE06 supercell at one k-point, with the atoms held where r²SCAN+rVV10 left them after a search in PBEsol, and corrected for its size", "program": "VASP 6.6.1, with our DFT code for the band gap and the permittivities, and pydefect 0.10.1 for the correction", "known_error": "Only two deep acceptors' levels were checked, which were 0.06 and 0.13 eV deeper than measured."}, "notes": ["Only the nearest neighbours are listed, so longer bonds may be left out.", "The remaining notes are on the crystal's structure and ground state.", "The gap in r²SCAN+rVV10 is typically 20 to 30% too narrow, by our tests."], "caution": "The crystal's structure or ground state is in some doubt; see the notes after the results.", "structure": {"cell": {"a": 11.343, "b": 3.814, "c": 13.97, "beta": 104.97}, "sites": [["Ge", "2e", 0.1377, 0.25, 0.2924], ["Sb", "2e", 0.4245, 0.25, 0.8759], ["Sb", "2e", 0.555, 0.25, 0.613], ["Sb", "2e", 0.8378, 0.25, 0.0272], ["Sb", "2e", 0.8479, 0.25, 0.4515], ["S", "2e", 0.0099, 0.25, 0.6088], ["S", "2e", 0.026, 0.25, 0.8923], ["S", "2e", 0.261, 0.25, 0.4617], ["S", "2e", 0.3926, 0.25, 0.0434], ["S", "2e", 0.5409, 0.25, 0.3172], ["S", "2e", 0.7386, 0.25, 0.7524], ["S", "2e", 0.7467, 0.25, 0.1744]], "relaxed_in": "r²SCAN+rVV10", "starting_structure": "a guess, made by putting other elements into another crystal's structure, and relaxing or resizing it with learned potentials"}, "values": {"host_band_gap_eV": 1.63, "stable_charges": [1, -1], "transition_levels": [{"charges": "+1/-1", "above_valence_band_eV": 0.62, "below_conduction_band_eV": 1.0}]}, "ground_state": {"method": "r²SCAN+rVV10", "program": "our DFT code", "energy_above_hull_meV_per_atom": 25, "magnetic_order": "none"}, "notes_on_the_results": {"notes": ["Charges from +1 to −1 were calculated, in a supercell of 72 atoms whose images lie 11.3 Å apart. There, at one mean-value k-point, away from Γ, VASP relaxed eleven defect structures with PBEsol, and then, with r²SCAN+rVV10, the best at each charge that the defect held. A relaxation stops, often at its first step in the second functional, once it is predicted to gain under 4 meV more in the first or 8 meV in the second, and that gain is counted. One that runs out of steps may have up to 50 meV left. The size correction (after Kumagai and Oba) uses a static permittivity of 11 to 90 by axis. Of three sites it is on the one that is lowest at a charge of −1, by 0.19 and 0.50 eV in PBEsol. Its other charges were started only there, and on another site its levels may differ. Of the seven sites that S has, only three were calculated.", "VASP then ran HSE06 on four of the defect's structures and on the perfect cell, with the atoms held. Those are the states that were stable in r²SCAN or might become so, and the hybrid hasn't tested any other charge. The valence-band top is the perfect cell's highest level, moved by r²SCAN's step from its k-point to the true top, and the gap of 1.6 eV is HSE06's by our DFT code. These values leave out spin–orbit coupling, which narrows the ground state's gap by 0.03 eV.", "As the Fermi level rises through the gap, the defect's charge goes from +1 to −1. (+1/−1) lies 0.62 eV above the valence-band top and 1.00 eV below the conduction-band bottom. It takes more than one electron at once (negative U), and there the charge 0 lies 0.21 eV higher.", "Counting from the valence-band top, the study from r²SCAN+rVV10's energies, in the same gap, has (+1/−1) at 0.52 eV.", "At a charge of −1, it has 1 Ge at 1.99 Å and 2 Sb at 2.13 Å, where S had 1 Ge at 2.42 Å and 2 Sb at 2.72 Å, and lies 0.4 Å off the site. At a charge of +1, it has 1 Ge at 1.86 Å and 2 Sb at 2.19 Å, where S had 1 Ge at 2.42 Å and 2 Sb at 2.72 Å, and lies 0.3 Å off the site, and one Ge atom has moved 0.8 Å towards the defect's site.", "The remaining notes are on the crystal's structure and ground state.", "Learned potentials relaxed some other structures of this formula and put them higher, and DFT didn't calculate them, so one may still be lower."]}, "run_times": {"this_property": ["Our DFT code, r²SCAN single point (24 atoms, 18 k-points): 16 s on 4 vCPUs (AMD EPYC).", "Our DFT code, r²SCAN single point (24 atoms, 72 k-points): 10 s on 16 vCPUs (AMD EPYC).", "Our DFT code, r²SCAN single point with band energies, 3 runs (24 atoms): from 12 s (42 k-points, bands at 4 k-points) to 15 s (18 k-points, bands at 26 k-points) on 16 vCPUs (AMD EPYC), summing to 42 s.", "Our DFT code, HSE06 single point with band energies (24 atoms, 30 k-points, bands at 4 k-points): 5.1 min on 32 vCPUs (AMD EPYC).", "Our DFT code, r²SCAN DFPT Γ-point phonons, permittivity and Born charges with their ground state (24 atoms, 42 k-points, further k-points of its own for the field's response): 3.6 min on 16 vCPUs (AMD EPYC).", "Our DFT code, r²SCAN DFPT Γ-point phonons with their ground state (24 atoms, 160 k-points): 11 min on 16 vCPUs (AMD EPYC).", "pydefect, finite-size charge corrections, 16 runs: 2 to 4 s each on 4 vCPUs, summing to 51 s.", "Its runs, timed or not, include those on the perfect crystal, and the semilocal search for the defect's structures."]}}